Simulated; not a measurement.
{"material": "amorphous SiO₂/largely crystalline HfO₂ with an oxide layer of 50% B and 50% Mo", "family": "dipole layers between amorphous silica and largely crystalline hafnia", "design": {"dopant": "Mo", "codopant": "B", "share": 50}, "added_cations_1e14_per_cm2": {"B": 3.63, "Mo": 3.63}, "method": "Learned potentials made this structure. NEP89 quenched the two films, and PET-MAD relaxed them, and then, with every mass set to 25 u, melted the middle of the stack at 5000 K, held it at 3200 K for 4.5 ps, cooled it to 1400 K in 9 ps and then to 100 K, and relaxed it. r²SCAN at 500 eV (PAW, Γ point, dipole correction) then relaxed it for up to 12 steps, towards 0.12 eV/Å. Atoms tagged 0 stayed where the potentials put them, and those tagged 2 moved as one body. The undoped stacks' and crystalline oxides' values were calculated beforehand in the DFT code, with the same PAW files. A threshold shift is the vacuum step of a blank, which is the same stack with a layer of HfO₂, less this stack's.", "check_against_measurements": "This method missed its check: for six elements, differences between mean shifts were 0.32 V off, where 0.25 was allowed and predicting no change gives 0.44. That supports a large change's direction, and not its size. The other quantities are unchecked. No measured shift was compared for B. No measured shift was compared for Mo.", "limits": "There is no silicon channel, gate metal or fixed charge, and the layer was put at the interface by hand. The potentials have no explicit long-range electrostatics. PET-MAD's energies favour large dipoles more than r²SCAN's do, so it probably exaggerates differences between layers. The slab's free faces can set its gap. The melt's height is fixed by an assumed volume for each oxide, which the added thickness mostly repeats.", "note": "This is one small glass. Its step scatters from glass to glass by 0.6 to 1.2 V, depending on the layer, so only the mean of many is a prediction. A state's shares are as the DFT code divides it among the atoms, and another division would give other shares.", "zero_of_the_shifts": "The blank only adds HfO₂ to HfO₂, which should shift nothing, yet its vacuum step lies 0.26 ± 0.05 V from that of the stack with no layer, for an unknown cause. So the zero of these shifts is unsure by about that much, and those from the blank were mostly more negative than the measured ones. This layer's mean shift is negative from the blank and positive from the stack with no layer, so the calculation doesn't show which way it moves a threshold.", "threshold_shift_of_all_cells_V": {"mean": -0.224, "standard_error": 0.072, "cells": 122, "mean_from_the_stack_with_no_layer": 0.048}, "r2SCAN": {"vacuum_step_hafnia_less_silica_eV": -1.327, "slab_gap_eV": 2.023, "highest_filled_state_shares": {"O": 0.95, "Si": 0.0, "Hf": 0.05, "Mo": 0.0, "B": 0.0}, "lowest_empty_state_shares": {"O": 0.39, "Si": 0.0, "Hf": 0.01, "Mo": 0.59, "B": 0.02}, "threshold_shift_V": -0.193, "largest_force_left_eV_per_angstrom": 0.037, "dopants": {"B": {"effective_coordination_number": 2.97, "oxygen_bond_angstrom": 1.373, "share_of_its_oxygens_on_Si": 0.2, "share_of_its_oxygens_on_Hf": 0.3}, "Mo": {"effective_coordination_number": 4.04, "oxygen_bond_angstrom": 1.795, "share_of_its_oxygens_on_Si": 0.0, "share_of_its_oxygens_on_Hf": 0.44}}, "Si_O_Si_bridges": 47, "oxygens_on_one_Si": 2, "O_O_bonds": 0}, "structure_from_the_learned_potentials": {"cell_angstrom": [10.5, 10.5, 30.0], "elements": "O Si O Si O O O Si O O Si Si O O Si Si O Si O Si O O O O O O Si O O Si Si O Si O O O O O O O O O Si O Si Si Si Si O O O O O O O O Si Si O O O O Si Si O O Si O O O O Si O O Hf O Hf O O O O O O O Hf Hf O Hf O O O O O O O O O O O Hf O Hf O O O Hf Hf O Hf O Hf O O O O Hf O O O O O Hf Hf Hf O Hf O Hf O O O O O Hf Hf O Hf Hf Hf O Hf O Hf O O Mo Mo O O Mo O O O B O O O B O O O O Mo O B O O B O O", "tags": "10011010111001110001011000111001110010000001100101111000100010110011111012112111111111122212211122222221211122212221212122211111222121122221112211111111111111111111111111", "positions_angstrom": [[6.04, 1.213, 12.343], [8.084, 5.656, 6.726], [2.458, 1.23, 7.923], [0.804, 1.749, 12.098], [4.069, 6.1, 10.039], [4.621, 7.228, 5.632], [2.561, 3.149, 9.932], [8.967, 0.831, 7.311], [4.041, 7.265, 12.361], [5.779, 8.033, 10.504], [3.071, 3.489, 11.433], [7.81, 8.662, 6.928], [7.625, 8.585, 8.561], [8.348, 6.702, 10.687], [3.136, 6.402, 11.336], [6.569, 9.151, 9.652], [8.011, 5.58, 8.355], [2.859, 3.557, 5.894], [8.404, 7.239, 6.4], [8.18, 6.498, 12.288], [5.014, 1.647, 7.369], [8.941, 7.72, 12.981], [8.86, 5.087, 12.712], [6.356, 9.006, 6.296], [0.539, 3.223, 8.091], [4.599, 8.04, 8.095], [6.012, 2.515, 11.378], [9.357, 4.353, 10.226], [6.591, 6.589, 12.604], [5.016, 5.669, 6.046], [3.93, 6.607, 8.521], [7.32, 10.045, 10.781], [1.235, 7.39, 9.344], [2.679, 4.981, 11.918], [9.648, 1.973, 6.362], [4.716, 5.544, 7.623], [0.904, 0.89, 10.699], [10.43, 6.488, 9.079], [6.643, 5.344, 5.962], [5.637, 10.237, 8.885], [2.336, 6.854, 8.279], [2.965, 3.714, 7.505], [6.07, 1.26, 8.516], [9.986, 2.688, 12.06], [5.564, 7.742, 12.098], [10.417, 3.417, 6.572], [4.815, 8.59, 6.566], [9.45, 9.226, 12.766], [9.85, 0.458, 8.605], [9.931, 9.457, 11.212], [8.269, 10.311, 13.116], [2.2, 2.504, 12.343], [1.813, 7.198, 10.859], [3.967, 4.629, 5.299], [7.546, 1.38, 7.869], [0.984, 8.976, 9.17], [6.854, 10.331, 12.323], [3.644, 0.997, 6.78], [3.87, 9.921, 6.35], [9.304, 4.615, 6.342], [4.656, 3.328, 11.67], [1.226, 3.705, 5.59], [9.053, 5.794, 9.558], [8.909, 3.813, 11.685], [8.76, 9.914, 6.523], [3.258, 1.998, 5.534], [0.116, 10.193, 9.88], [5.887, 9.139, 12.848], [5.967, 2.195, 9.801], [4.649, 3.788, 17.123], [3.166, 9.706, 14.97], [2.073, 2.758, 8.457], [4.818, 9.01, 17.216], [3.125, 9.04, 22.88], [8.42, 3.7, 19.322], [8.209, 10.385, 20.457], [1.373, 7.925, 23.165], [1.395, 7.629, 20.99], [3.094, 10.11, 19.091], [3.057, 2.343, 19.102], [10.182, 7.525, 19.053], [8.453, 7.648, 21.013], [4.815, 2.414, 21.003], [4.99, 5.144, 20.502], [3.094, 0.968, 20.591], [3.136, 6.23, 20.551], [4.674, 4.588, 14.508], [10.124, 0.012, 24.268], [8.372, 4.11, 24.694], [4.871, 4.109, 24.701], [6.983, 5.281, 18.6], [8.375, 1.304, 24.643], [1.376, 9.364, 24.692], [4.939, 10.382, 20.824], [5.802, 6.055, 16.659], [10.19, 4.804, 19.112], [10.123, 9.04, 22.879], [8.372, 9.362, 24.694], [4.873, 6.552, 24.644], [3.125, 5.26, 24.27], [10.12, 1.262, 22.683], [3.125, 0.009, 24.271], [1.37, 6.554, 24.637], [0.928, 3.232, 17.017], [1.369, 1.305, 24.64], [10.081, 0.939, 20.51], [10.173, 6.211, 20.602], [1.327, 10.358, 20.823], [6.624, 0.01, 24.27], [3.126, 3.79, 22.879], [8.372, 2.674, 23.168], [10.067, 2.252, 18.944], [6.619, 3.791, 22.88], [3.125, 1.263, 22.688], [4.874, 9.361, 24.697], [1.357, 3.642, 19.401], [6.618, 6.514, 22.688], [3.198, 7.6, 19.1], [6.621, 9.041, 22.878], [1.295, 2.38, 21.003], [10.123, 6.512, 22.684], [8.372, 7.925, 23.168], [6.622, 5.259, 24.272], [1.412, 8.897, 19.299], [1.406, 5.08, 20.903], [8.592, 8.759, 19.245], [7.939, 9.007, 17.173], [4.79, 8.937, 19.373], [1.376, 4.112, 24.694], [3.125, 6.513, 22.686], [4.877, 1.304, 24.646], [4.868, 7.623, 21.049], [8.375, 6.551, 24.638], [4.674, 3.601, 19.199], [6.649, 6.384, 20.538], [10.124, 3.788, 22.879], [4.873, 7.923, 23.169], [1.375, 2.674, 23.166], [10.124, 5.26, 24.267], [0.251, 0.534, 15.798], [6.56, 1.172, 20.547], [6.643, 7.937, 19.213], [4.872, 2.673, 23.171], [6.622, 1.265, 22.686], [9.601, 2.706, 15.03], [4.211, 5.142, 16.006], [3.297, 8.651, 16.281], [2.976, 4.855, 18.985], [10.424, 5.238, 16.17], [9.934, 2.069, 16.526], [8.402, 2.382, 20.996], [3.605, 6.984, 15.645], [2.294, 4.831, 15.99], [1.057, 4.486, 16.35], [8.3, 1.204, 17.026], [6.588, 2.704, 19.159], [6.184, 0.146, 15.489], [9.155, 4.989, 16.665], [0.695, 1.002, 13.516], [10.195, 10.043, 18.954], [6.121, 0.167, 18.616], [8.177, 5.942, 16.633], [6.954, 10.462, 16.978], [7.383, 3.298, 11.668], [6.965, 5.761, 17.298], [8.801, 3.746, 17.18], [1.76, 8.758, 17.176], [0.35, 0.11, 14.453], [8.303, 5.128, 20.774], [10.476, 9.373, 14.039]]}, "structure_after_r2SCAN": {"cell_angstrom": [10.5, 10.5, 30.0], "elements": "O Si O Si O O O Si O O Si Si O O Si Si O Si O Si O O O O O O Si O O Si Si O Si O O O O O O O O O Si O Si Si Si Si O O O O O O O O Si Si O O O O Si Si O O Si O O O O Si O O Hf O Hf O O O O O O O Hf Hf O Hf O O O O O O O O O O O Hf O Hf O O O Hf Hf O Hf O Hf O O O O Hf O O O O O Hf Hf Hf O Hf O Hf O O O O O Hf Hf O Hf Hf Hf O Hf O Hf O O Mo Mo O O Mo O O O B O O O B O O O O Mo O B O O B O O", "tags": "10011010111001110001011000111001110010000001100101111000100010110011111012112111111111122212211122222221211122212221212122211111222121122221112211111111111111111111111111", "positions_angstrom": [[6.031, 1.197, 12.332], [8.084, 5.656, 6.726], [2.458, 1.23, 7.923], [0.828, 1.736, 12.07], [4.061, 6.086, 10.034], [4.621, 7.228, 5.632], [2.553, 3.145, 9.93], [8.967, 0.831, 7.311], [4.036, 7.255, 12.342], [5.782, 8.015, 10.484], [3.081, 3.479, 11.427], [7.81, 8.662, 6.928], [7.625, 8.585, 8.561], [8.345, 6.688, 10.682], [3.125, 6.388, 11.328], [6.566, 9.148, 9.649], [8.011, 5.58, 8.355], [2.859, 3.557, 5.894], [8.404, 7.239, 6.4], [8.165, 6.47, 12.276], [5.014, 1.647, 7.369], [8.898, 7.709, 12.965], [8.864, 5.069, 12.7], [6.356, 9.006, 6.296], [0.539, 3.223, 8.091], [4.599, 8.04, 8.095], [6.023, 2.503, 11.373], [9.353, 4.344, 10.213], [6.572, 6.544, 12.577], [5.016, 5.669, 6.046], [3.93, 6.607, 8.521], [7.317, 10.031, 10.784], [1.234, 7.391, 9.341], [2.666, 4.966, 11.906], [9.648, 1.973, 6.362], [4.716, 5.544, 7.623], [0.919, 0.873, 10.677], [10.43, 6.488, 9.079], [6.643, 5.344, 5.962], [5.637, 10.237, 8.885], [2.336, 6.854, 8.279], [2.965, 3.714, 7.505], [6.07, 1.26, 8.516], [10.021, 2.685, 12.025], [5.563, 7.713, 12.073], [10.417, 3.417, 6.572], [4.815, 8.59, 6.566], [9.433, 9.199, 12.729], [9.85, 0.458, 8.605], [9.909, 9.448, 11.182], [8.267, 10.296, 13.112], [2.23, 2.474, 12.336], [1.805, 7.191, 10.855], [3.967, 4.629, 5.299], [7.546, 1.38, 7.869], [0.984, 8.976, 9.17], [6.846, 10.314, 12.324], [3.644, 0.997, 6.78], [3.87, 9.921, 6.35], [9.304, 4.615, 6.342], [4.666, 3.323, 11.635], [1.226, 3.705, 5.59], [9.056, 5.788, 9.554], [8.922, 3.796, 11.673], [8.76, 9.914, 6.523], [3.258, 1.998, 5.534], [0.114, 10.189, 9.868], [5.895, 9.103, 12.829], [5.983, 2.193, 9.798], [4.434, 3.667, 16.767], [2.952, 9.582, 14.593], [2.073, 2.758, 8.457], [4.602, 8.933, 16.841], [2.893, 8.9, 22.506], [8.172, 3.6, 18.971], [7.974, 10.263, 20.076], [1.141, 7.786, 22.792], [1.168, 7.506, 20.609], [2.872, 9.996, 18.728], [2.839, 2.236, 18.744], [9.947, 7.408, 18.677], [8.224, 7.533, 20.629], [4.586, 2.288, 20.632], [4.764, 5.025, 20.143], [2.869, 0.848, 20.22], [2.913, 6.119, 20.178], [4.489, 4.475, 14.174], [9.892, -0.127, 23.895], [8.14, 3.971, 24.321], [4.639, 3.97, 24.328], [6.731, 5.159, 18.237], [8.143, 1.165, 24.27], [1.143, 9.225, 24.319], [4.716, 10.255, 20.462], [5.564, 5.957, 16.307], [9.954, 4.681, 18.783], [9.891, 8.901, 22.506], [8.14, 9.223, 24.321], [4.641, 6.413, 24.271], [2.893, 5.12, 23.897], [9.888, 1.123, 22.31], [2.893, -0.13, 23.898], [1.138, 6.415, 24.264], [0.722, 3.188, 16.735], [1.137, 1.166, 24.267], [9.853, 0.812, 20.143], [9.943, 6.099, 20.234], [1.098, 10.232, 20.448], [6.391, -0.129, 23.897], [2.894, 3.651, 22.506], [8.14, 2.535, 22.795], [9.836, 2.127, 18.552], [6.387, 3.652, 22.507], [2.893, 1.124, 22.315], [4.642, 9.222, 24.324], [1.145, 3.542, 19.041], [6.386, 6.374, 22.315], [2.984, 7.485, 18.72], [6.389, 8.902, 22.505], [1.049, 2.25, 20.621], [9.891, 6.373, 22.311], [8.14, 7.786, 22.795], [6.39, 5.12, 23.899], [1.182, 8.781, 18.923], [1.19, 4.966, 20.537], [8.359, 8.644, 18.859], [7.69, 8.924, 16.793], [4.564, 8.823, 19.004], [1.144, 3.973, 24.321], [2.892, 6.374, 22.313], [4.645, 1.164, 24.273], [4.637, 7.503, 20.674], [8.142, 6.412, 24.265], [4.454, 3.489, 18.842], [6.413, 6.272, 20.172], [9.892, 3.649, 22.506], [4.641, 7.784, 22.796], [1.143, 2.535, 22.793], [9.892, 5.121, 23.894], [0.184, 0.479, 15.718], [6.331, 1.05, 20.182], [6.41, 7.816, 18.834], [4.64, 2.534, 22.798], [6.39, 1.126, 22.313], [9.445, 2.564, 14.793], [3.99, 5.02, 15.662], [3.083, 8.545, 15.918], [2.758, 4.751, 18.611], [10.208, 5.157, 15.831], [9.736, 1.967, 16.318], [8.186, 2.258, 20.618], [3.372, 6.867, 15.313], [2.082, 4.704, 15.607], [0.841, 4.403, 16.013], [8.076, 1.108, 16.712], [6.358, 2.59, 18.799], [5.944, 0.123, 15.148], [8.939, 4.898, 16.323], [0.708, 0.964, 13.468], [9.964, 9.926, 18.589], [5.876, 0.083, 18.259], [7.949, 5.838, 16.293], [6.707, 10.381, 16.628], [7.403, 3.264, 11.673], [6.727, 5.656, 16.94], [8.594, 3.661, 16.85], [1.545, 8.651, 16.808], [0.355, 0.056, 14.379], [8.056, 5.012, 20.419], [10.497, 9.32, 13.964]]}, "run_times": ["melt and quench of 2 cells with the learned potential PET-MAD, 64 runs (170 atoms): 2,168 to 5,358 s each on 4 vCPUs (AMD EPYC, Intel Xeon).", "r²SCAN relaxation, 128 runs (170 atoms): 112 to 1,341 s each on 16 vCPUs (AMD EPYC, Intel Xeon).", "HSE06 single point, 4 runs (170 atoms): 652 to 922 s each on 16 vCPUs (AMD EPYC, Intel Xeon)."]}